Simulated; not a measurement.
{"formula": "HfSiSe", "space_group": "P4/nmm", "property": "Seebeck coefficient against doping and temperature", "of": {"carriers": "electrons"}, "method": {"name": "Boltzmann equation at a constant relaxation time, on HSE06's bands with spin–orbit coupling, as our own script fitted them to its levels and r²SCAN's", "program": "The DFT code and BoltzTraP2 26.3.1", "known_error": "In our tests on five undoped semimetals at 300 K, it had the wrong sign in two, and missed the measured coefficients by 8 to 79 μV/K, while it gave another, Fe₂VAl, a false gap of about 1 eV. In later tests with the DFT code on ScAs and WSi₂, whose bands overlap by over 1 eV, it had the right signs, and missed their small coefficients by up to 7 μV/K. Our only test on a doped crystal whose bands overlap by over 0.1 eV in r²SCAN was Cu₃SbSe₄, which is really a semiconductor, and there it missed measured coefficients by up to 370 μV/K. Our checks add no k-points between the lines that a note describes, so a value can occasionally be off by several times what they show, above all where many bands cross near an edge, as in a supercell."}, "notes": ["Each mass is that of one parabolic band with as many electrons and the same conductivity or Seebeck coefficient. Those are of the electrons alone, and count the undoped crystal's own among them.", "The values without an axis are for grains of all orientations side by side.", "While one sign of carrier conducts, the coefficient depends on how the relaxation time changes with energy, and not on its length. The second set of values has scattering in proportion to the density of states, which in doped crystals missed measurements by more, nearly always falling short, and sometimes had the wrong sign. Among undoped semimetals it had the measured sign in CoSi, NbP, NbAs, TaAs and ScAs, but on r²SCAN's bands not in Fe₂VAl.", "Doping only moves the Fermi level in the static crystal's bands, which is crude at 10²¹ per cm³. Phonon drag and polarons are left out, and whether the crystal can be so doped or so heated isn't calculated."], "caution": "Some of these results are doubtful; see the notes after them.", "values": {"net_doping_per_cm3": [1e+18, 1e+19, 1e+20, 1e+21], "seebeck_coefficient_microvolt_per_K": {"300 K": [-3, -3, -3, 0], "600 K": [-4, -4, -4, -1], "900 K": [-2, -2, -3, -4]}, "seebeck_coefficient_with_scattering_by_density_of_states_microvolt_per_K": {"300 K": [4, 4, 4, 6], "600 K": [10, 10, 10, 10], "900 K": [15, 15, 15, 14]}, "seebeck_coefficient_by_axis_microvolt_per_K": {"a": {"300 K": [-2, -2, -2, 1], "600 K": [-3, -3, -2, 0], "900 K": [0, 0, -1, -2]}, "c": {"300 K": [-28, -28, -26, -15], "600 K": [-42, -42, -41, -30], "900 K": [-44, -44, -45, -41]}}, "conductivity_over_relaxation_time_1e18_per_ohm_m_s": {"300 K": [270, 270, 270, 270], "600 K": [260, 260, 260, 270], "900 K": [260, 260, 260, 270]}, "conductivity_over_relaxation_time_by_axis_1e18_per_ohm_m_s": {"a": {"300 K": [380, 380, 380, 380], "600 K": [380, 380, 380, 380], "900 K": [380, 380, 380, 380]}, "c": {"300 K": [35, 35, 36, 50], "600 K": [35, 35, 36, 49], "900 K": [36, 36, 37, 48]}}, "undoped_seebeck_coefficient_microvolt_per_K": {"300 K": -3, "600 K": -4, "900 K": -2}, "undoped_seebeck_coefficient_with_scattering_by_density_of_states_microvolt_per_K": {"300 K": 4, "600 K": 10, "900 K": 15}, "undoped_seebeck_coefficient_by_axis_microvolt_per_K": {"a": {"300 K": -2, "600 K": -3, "900 K": 0}, "c": {"300 K": -28, "600 K": -42, "900 K": -44}}, "undoped_conductivity_over_relaxation_time_1e18_per_ohm_m_s": {"300 K": 270, "600 K": 260, "900 K": 260}, "undoped_conductivity_over_relaxation_time_by_axis_1e18_per_ohm_m_s": {"a": {"300 K": 380, "600 K": 380, "900 K": 380}, "c": {"300 K": 35, "600 K": 35, "900 K": 36}}, "undoped_carriers_of_each_sign_per_cm3": {"300 K": 6.1e+20, "600 K": 6.5e+20, "900 K": 7.1e+20}, "fermi_level_above_the_conduction_band_bottom_eV": {"300 K": [0.29, 0.29, 0.3, 0.42], "600 K": [0.29, 0.29, 0.3, 0.41], "900 K": [0.28, 0.28, 0.29, 0.41]}, "conductivity_mass_in_electron_masses": {"300 K": [0.13, 0.14, 0.14, 0.19], "600 K": [0.15, 0.15, 0.15, 0.2], "900 K": [0.16, 0.16, 0.17, 0.21]}, "seebeck_mass_in_electron_masses": {"300 K": [0.72, 0.72, 0.71, 0.66], "600 K": [0.76, 0.76, 0.75, 0.7], "900 K": [0.79, 0.79, 0.78, 0.75]}, "highest_power_factor_over_relaxation_time_1e10_W_per_m_K2_s": {"300 K": null, "600 K": null, "900 K": 0.45}, "doping_at_that_power_factor_per_cm3": {"300 K": null, "600 K": null, "900 K": 1e+21}, "seebeck_coefficient_at_that_power_factor_microvolt_per_K": {"300 K": null, "600 K": null, "900 K": -4}, "overlap_of_these_bands_eV": 0.59}, "structure": {"origin_choice": 2, "cell": {"a": 3.528, "c": 9.292}, "sites": [["Hf", "2c", 0.25, 0.25, 0.2292], ["Si", "2a", 0.75, 0.25, 0], ["Se", "2c", 0.25, 0.25, 0.6479]], "relaxed_in": "r²SCAN", "starting_structure": "a measured one from the Crystallography Open Database"}, "ground_state": {"method": "r²SCAN", "program": "dft", "energy_above_hull_meV_per_atom": 0, "magnetic_order": "none"}, "notes_on_the_results": {"notes": ["The bands are r²SCAN's, corrected by a fit to HSE06's own levels at 50 k-points. Near the edges the fit misses a point that is left out of it by about 6 meV, on average.", "The bands have an overlap of 0.59 eV, against an overlap of 0.49 eV in r²SCAN with spin–orbit coupling. A narrow gap or an overlap can change much with the method, and these results with it. HSE06 was made self-consistent on a thin k-mesh, which can widen a narrow gap by about 0.05 eV.", "Within 0.3 eV of their bottom, the conduction bands have minima at a point near k = (0.49, 0, 0.48) (2 valleys), at a point near k = (0.45, 0.03, 0) (8 valleys, 0.10 eV higher) and at a point near k = (0.35, 0, 0.5) (4 valleys, 0.14 eV higher). Here k is in the reciprocal axes of the conventional cell. Valleys with a barrier of under 15 meV between them count as one. Where two bands cross, the interpolation can make the crossing look like a valley.", "The sums count the calculated bands' states within 1.2 eV of the band edges, with BoltzTraP2's limit on the Fermi function's argument (fd._FD_XMAX) set to 60. For the second set, our script finds the mean squared velocity at each energy in bins of 0.005 meV, on up to eight randomly shifted k-meshes.", "BoltzTraP2 interpolated the bands from 1,936 k-points that symmetry leaves distinct, and misses further points near the edges by about 4 meV. The crystal's lattice planes lie up to 9.3 Å apart, so each k-point near a band edge was put on a line of 16 across the zone, at right angles to those planes. As a check, the sums were repeated with lines of half as many, and with a Fourier series that is smoother from one line to the next, and on a coarser mesh of the interpolated bands, each time with other random shifts. That changes the given tables of Seebeck coefficients and conductivities by 3% or less, with a coefficient's size taken as at least 86 μV/K and at most 500. Any that it changes by over 5%, or doesn't give, is null, as is an axis's coefficient wherever its conductivity is. So is any mass or power factor that rests on one, or itself changes by over 10%, or whose best doping isn't settled.", "If the real crystal has a gap, even HSE06 may leave it too narrow or closed, since the structure was relaxed without one, which can move the bonds that set it.", "The undoped crystal's own electrons and holes change the coefficient by 10 μV/K or more up to 10²¹ per cm³ at 300 K, up to 10²¹ at 600 K and up to 10²¹ at 900 K, and the second set's often at heavier doping and lower temperature too. Those values hang on the overlap, and on giving electrons and holes the same relaxation time.", "The undoped values hang on the overlap, and the coefficient above all on the assumption that electrons and holes have the same relaxation time. At 300, 600 and 900 K the two sets disagree even in its sign, so the bands alone don't settle it.", "The highest power factor is sought among the dopings of 10¹⁷ to 10²¹ per cm³ that give the coefficient the carriers' own sign, and leave the Fermi level within 0.5 eV of the overlap. At 900 K it is still rising at one of those limits. At 900 K its coefficient is under 100 μV/K in size, so the carriers' own conduction of heat would leave a poor thermoelectric.", "The remaining notes are on the crystal's structure and ground state.", "Its volume ends 6% larger and its cell's c ends 12% longer than in the measured structure from which it began, which is beyond the usual error."]}, "run_times": {"this_property": ["r²SCAN+SOC single point with band energies, 17 runs (6 atoms, 432 k-points): from 9 s (bands at 15 k-points) to 58 s (bands at 140 k-points) on 16 vCPUs, summing to 6.2 min.", "Gaussian-process model of a hybrid's correction to the bands, 3 runs: 2 s each on 4 vCPUs (Intel Xeon), summing to 6 s.", "HSE06+SOC single point with band energies, 2 runs (6 atoms, 36 k-points, light settings): 5.3 min (bands at 18 k-points) and 5.6 min (bands at 22 k-points) on 16 vCPUs (AMD EPYC).", "BoltzTraP2, band interpolation and Boltzmann transport, 4 runs (6 atoms, 5 bands): from 52 s to 98 s (both of those: 1,936 irreducible k-points) on 4 vCPUs (AMD EPYC), summing to 5.0 min.", "BoltzTraP2, band interpolation and search for valleys (6 atoms, 5 bands, 676 irreducible k-points): 24 s on 4 vCPUs (AMD EPYC).", "Together these used 4.9 vCPU-hours."]}}